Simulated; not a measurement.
{"formula": "KCuIrBr6", "space_group": "C2", "property": "band gap", "method": {"name": "HSE06, without phonons or spin–orbit coupling", "program": "dft", "known_error": "In our tests on 44 magnetic insulators of 3d metals, HSE06 missed the measured gap, mostly an edge of absorption, by 0.7 eV on average, and was usually too wide."}, "notes": ["The least direct gap is taken within one spin.", "HSE06 with spin–orbit coupling isn't set up here for magnets.", "Spin–orbit coupling, which is left out, may change this gap.", "Coordinates of k are in the reciprocal axes of the conventional cell.", "The remaining notes are on the crystal's structure and ground state.", "r²SCAN binds monovalent Cu in halides too weakly against divalent Cu and the metal, by 0.3 to 0.5 eV for each Cu atom in our tests against measurement. So it makes the real CuCl, CuBr and CuI unstable, and halides with less Cu too stable.", "The ground state's two gaps alone don't show whether spin–orbit coupling has inverted the bands.", "r²SCAN+rVV10 can choose the wrong magnetic order, or give one to a crystal that really has none."], "caution": "The crystal's structure or ground state is in some doubt; see the notes after the results.", "structure": {"cell": {"a": 6.702, "b": 11.074, "c": 7.163, "beta": 92.13}, "sites": [["K", "2a", 0, 0, 0], ["Cu", "2b", 0, 0.3194, 0.5], ["Ir", "2b", 0, 0.653, 0.5], ["Br", "4c", 0.1338, 0.4849, 0.7015], ["Br", "4c", 0.1633, 0.8018, 0.7157], ["Br", "4c", 0.1923, 0.1637, 0.6802]], "relaxed_in": "r²SCAN+rVV10", "starting_structure": "a calculated one from the Alexandria database"}, "values": {"band_gap_eV": 1.4, "gap_type": "indirect", "valence_top_at": "zone-boundary point k = (0.5, 0.5, 0)", "conduction_bottom_at": "zone-boundary point k = (0, 1, 0.5)", "least_direct_gap_eV": 1.43, "least_direct_gap_at": "zone-boundary point k = (0, 1, 0.5)", "band_gap_with_spin_orbit_eV": null, "sizes_of_the_largest_moments_within_atomic_spheres_μB": {"Cu": 0.6}}, "ground_state": {"method": "r²SCAN+rVV10", "program": "dft", "energy_above_hull_meV_per_atom": 56, "band_gap_eV": 0.24, "band_gap_with_spin_orbit_eV": 0.19, "magnetic_order": "ferromagnetic", "kind_of_order_is_decided_in_this_method": false}, "notes_on_the_results": {"notes": ["Both edges belong to the minority spin.", "The remaining notes are on the crystal's structure and ground state.", "The crystal's relaxation began in space group P312 with 9 atoms in the primitive cell, and didn't keep that symmetry.", "The magnetic order is undecided, since the lowest states are too close to rank with confidence.", "The gap depends on the order: in r²SCAN+rVV10 and on the same k-points, another state, with opposed spins and no net moment, has a gap that is 0.08 eV wider."]}, "run_times": {"this_property": ["HSE06 single point with band energies, 2 runs (9 atoms, 32 k-points, spin-polarised): 49 s (bands at 3 k-points) and 63 s (bands at 5 k-points) on 16 vCPUs (Intel Xeon)."]}}